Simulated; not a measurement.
{"formula": "Mn3NiRh12", "space_group": "P4/mmm", "property": "orbital make-up of the electronic states", "method": {"name": "r²SCAN, with Löwdin's projections of the states", "program": "our DFT code", "known_error": "In our tests on 61 crystals, our DFT code and VASP agreed within 0.05 eV on a centre and 1 point on a share nine times in ten, but another choice of orbitals often changes a share by 10 to 60% of itself, and typically moves a centre by 0.1 eV, or by 0.3 for an early metal's d and 0.7 for a metal's p."}, "notes": ["Our DFT code projects the states on free atoms' orbitals, made orthogonal by Löwdin's method, and our own script averages over energy, so counts and shares are approximate.", "A shell's centre is the mean energy of the middle 80% of its filled states, over all its element's atoms, and its marks are the means around their 10% and 90% points. Its count includes its share of the bonds, so a formally empty shell has one too.", "Energies are from the Fermi level, and states are counted down to −12 eV. A shell may have gaps between its marks, so its centre is a mean and needn't be a level. Weight in a distant band can pull a mark far out, and the centre too.", "Densities of states are of both spins, and are converged to about 5%, except beside narrow peaks and in dips. Those at the Fermi level are averaged over about 0.1 eV, so beside a steep edge they take in its tail.", "The rest of the states lies in shells that aren't named, such as most elements' outer s, or in no orbital, as between the atoms. Most metals' empty p shells aren't projected on, so their neighbours' counts and shares take in part of that weight.", "The remaining notes are on the crystal's structure and ground state.", "r²SCAN can give a metal moments that are too large, or that the real one lacks, and can choose the wrong order."], "values": {"filled_shells": {"Mn 3d": {"electrons_per_atom": 5.5, "centre_eV": -2.86, "lower_mark_eV": -4.9, "upper_mark_eV": -0.8}, "Ni 3d": {"electrons_per_atom": 8.7, "centre_eV": -2.34, "lower_mark_eV": -4.4, "upper_mark_eV": -0.8}, "Rh 4d": {"electrons_per_atom": 8.2, "centre_eV": -2.89, "lower_mark_eV": -5.2, "upper_mark_eV": -0.6}}, "states_at_the_fermi_level_per_eV_per_atom": 1.1, "mean_states_per_eV_per_atom_in_ranges_from_the_fermi_level": {"−1.5 to 0 eV": 1.4, "−0.3 to 0 eV": 1.13, "0 to 0.3 eV": 1.06, "0 to 1.5 eV": 0.82}, "shares_at_the_fermi_level_percent": {"Rh 4d": 77, "Mn 3d": 10, "Ni 3d": 5, "the rest": 8}, "states_at_the_fermi_level_per_eV_per_atom_of_its_element": {"Mn 3d": 0.57, "Ni 3d": 0.93, "Rh 4d": 1.14}}, "structure": {"cell": {"a": 3.779, "c": 15.187}, "sites": [["Mn", "1a", 0, 0, 0], ["Mn", "2g", 0, 0, 0.2525], ["Ni", "1b", 0, 0, 0.5], ["Rh", "1c", 0.5, 0.5, 0], ["Rh", "1d", 0.5, 0.5, 0.5], ["Rh", "2h", 0.5, 0.5, 0.2514], ["Rh", "4i", 0, 0.5, 0.1261], ["Rh", "4i", 0, 0.5, 0.3782]], "relaxed_in": "r²SCAN", "starting_structure": "a calculated one from the Alexandria database"}, "ground_state": {"method": "r²SCAN", "program": "our DFT code", "energy_above_hull_meV_per_atom": 21, "magnetic_order": "ferrimagnetic"}, "notes_on_the_results": {"notes": ["Within 1.5 eV of the Fermi level the density of states, per eV and atom and averaged over about 0.1 eV, is highest (1.69) at −1.20 eV. Within 1.5 eV of the Fermi level it is lowest (0.32) at the upper end of that range."]}, "run_times": {"this_property": ["Our DFT code, r²SCAN single point with density of states (16 atoms, 243 k-points, 1,445-point k-mesh for the density of states, spin-polarised): 90 s on 16 vCPUs (Intel Xeon)."]}}